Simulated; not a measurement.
{"formula": "K2UO4", "space_group": "I4/mmm", "property": "point defect", "of": {"defect": "Sm on U's site"}, "method": {"name": "r²SCAN supercell at one k-point, searched from several starting structures in PBEsol, relaxed in VASP, given its energies by single points in our DFT code, corrected for its size, and set against HSE06's band edges, with the 4f electrons of Sm held in the core, as many as Sm³⁺ has", "program": "VASP 6.6.1 for the supercells' structures, with our DFT code for their energies, our DFT code for the band edges and the permittivity, our DFT code for the search for higher spins, and pydefect 0.10.1 for the correction", "known_error": "This sort of defect wasn't checked systematically, but donors' levels deeper than 0.1 eV were 0.4 eV from measured ones on average, and anion vacancies' 0.6 eV; any level at which the 4f shell of Sm gains or loses an electron is missing, and so is any charge that needs one; formation energies were 0.5 eV off for Schottky and Frenkel pairs, nearly all in halides, and a like calculation of neutral oxygen vacancies was 0.8 eV off. All those tests but the oxygen vacancies' had VASP's energies for the supercells, and not our DFT code's. For those energies the cells weren't relaxed again in our DFT code, which would usually change the energies only slightly."}, "notes": ["Charges from +1 to −3 were calculated, in a supercell of 49 atoms whose images lie 9.5 Å apart. There, at one mean-value k-point, away from Γ, VASP relaxed 18 defect structures with PBEsol, and then, with r²SCAN, the best at each charge that the defect held. A relaxation stops, often at its first step in the second functional, once it is predicted to gain under 4 meV more in the first or 8 meV in the second, and that gain is counted. One that runs out of steps may have up to 50 meV left. The size correction (after Kumagai and Oba) uses a static permittivity of 6.1 to 14.8 by axis.", "The remaining notes are on the crystal's structure and ground state.", "Where empty 5f levels set the gap, that in r²SCAN can be far narrower than a hybrid functional's, and we haven't tested it against measurement.", "With spin–orbit coupling a gap in r²SCAN is usually too narrow, so it needn't be nearer the real one than the gap without."], "caution": "Some of these results are doubtful; see the notes after them.", "structure": {"cell": {"a": 4.34, "c": 13.2}, "sites": [["K", "4e", 0, 0, 0.3491], ["U", "2a", 0, 0, 0], ["O", "4c", 0, 0.5, 0], ["O", "4e", 0, 0, 0.146]], "relaxed_in": "r²SCAN", "starting_structure": "a measured one from the Crystallography Open Database"}, "values": {"host_band_gap_eV": 3.92, "stable_charges": null, "transition_levels": [{"charges": "0/-1", "above_valence_band_eV": null, "below_conduction_band_eV": null}, {"charges": "-1/-2", "above_valence_band_eV": 1.65, "below_conduction_band_eV": 2.27}, {"charges": "-2/-3", "above_valence_band_eV": 3.13, "below_conduction_band_eV": 0.79}], "formation_energy_with_fermi_level_at_valence_band_top_eV": {"0": null, "-1": 4.62, "-2": 6.27, "-3": 9.4}, "formation_energy_with_fermi_level_in_mid_gap_eV": 2.35, "growth_for_these_energies": {"favours_the_defect": "most", "chemical_potentials_from_elements_at_0_K_eV": {"Sm": -7.68, "U": -11.93}, "in_equilibrium_with": ["O₂ gas at 1000 K and 1 bar", "solid K₄UO₅ from the Materials Project", "solid Sm₆UO₁₂ (structure by analogy)"]}, "unpaired_electrons_outside_4f_shells": {"0": 1, "-1": 0, "-2": 1, "-3": 0}}, "ground_state": {"method": "r²SCAN", "program": "our DFT code", "energy_above_hull_meV_per_atom": 0, "magnetic_order": "none"}, "notes_on_the_results": {"notes": ["Aligned by the mean electrostatic potential, HSE06's valence-band top lies 0.82 eV below r²SCAN's, and its conduction-band bottom 0.86 eV above r²SCAN's, whose gap is 2.24 eV with the supercell's settings. These values leave out spin–orbit coupling, which narrows the ground state's gap by 0.57 eV. Unless it is said below, a deep level stays put while those edges move, so its depth changes by that edge's shift.", "The formation energies and levels are from single points in our DFT code with r²SCAN, at the same k-point, on the structures that VASP relaxed: the perfect cell's and the defect's at charges of +1, 0, −1, −2 and −3. The elements' energies are our DFT code's too, as the chemical potentials are. The structures, the spins, the orbitals that decide which states count and the relaxation that follows a capture are VASP's. So are r²SCAN's own gap and band edges above, and the energy by which the perfect crystal traps a carrier, which therefore compares only roughly with the energies here. Our DFT code holds the 4f electrons of Sm in the core too, with an f projector that was set by agreement with VASP.", "At a charge of −3, it has 6 O at 2.24 to 2.33 Å, where U had 6 O at 1.93 to 2.17 Å. At a charge of −2, with one unpaired electron and 91% of the atoms' spin on two O, it has 6 O at 2.16 to 2.32 Å, where U had 6 O at 1.93 to 2.17 Å. At a charge of −1, it has 6 O at 2.10 to 2.44 Å, where U had 6 O at 1.93 to 2.17 Å, and one O atom has moved 1.4 Å off its site, and two O have formed a bond of 1.49 Å. At a charge of 0, with one unpaired electron and 73% of the atoms' spin on two O, it has 6 O at 2.10 to 2.39 Å, where U had 6 O at 1.93 to 2.17 Å, and one O atom has moved 1.3 Å off its site, and two O have formed a bond of 1.45 Å.", "Where a closed shell's last filled and first empty orbitals lay close in energy and were at least partly localised, our DFT code relaxed it in r²SCAN both without spin and as a triplet. For the charge of +1, where they lay 0.05 eV apart, the triplet puts a hole into the valence band, and so isn't counted as a state of the defect; its total energy is 0.28 eV lower than the closed shell's. With the true, wider gap the defect might hold such a triplet, so the spin at +1 is unsure in r²SCAN. For the charge of −3, where they lay 0.50 eV apart, the triplet puts an electron into the conduction band, and so isn't counted as a state of the defect; its total energy is 0.76 eV higher than the closed shell's. No state with opposed spins and no net moment was sought.", "For the charge of +1 the higher spin is passed over only for how its spread carriers are counted. With the true, wider gap the defect might hold them otherwise than in r²SCAN, and that spin might then be the lower. So the energy at a charge of +1 turns on that, and isn't settled. That leaves the list of stable charges unsettled.", "At a charge of −1 the defect can capture an electron from the conduction-band bottom, which frees 2.27 eV. Its luminescence isn't settled, since with the atoms held the charge of −2 didn't stay on the defect, so these numbers are only for information. The atoms then move, by 9.2 amu^½ Å in mass-weighted distance, and give 2.01 eV to phonons, so the emission peaks at 0.26 eV. Of that relaxation, 0.04 eV is the correction for the cell's size, mostly for the ions' polarisation beyond it. The motion and its forces are only those within the cell. By the forces that set off that motion, the phonons' mean energy is 19 meV, and so the Huang–Rhys factor is 106. That makes the band 0.46 eV wide at half its height in the cold, and 0.78 eV at 300 K. The two states' parabolas cross 0.01 eV up, which is the classical barrier to capture without light. Any error in HSE06's gap passes into these energies.", "The 4f electrons of Sm are held in the core, so any band edge, level or trapping that they would bring is left out. Much of the conduction-band bottom lies on U, whose 5f levels r²SCAN misplaces, so the defect's levels are less sure than usual.", "This method gives each carrier all of its band edge's move from r²SCAN to HSE06, or none of it, though a carrier may really take a part. Carriers that several atoms near the defect share are given none, which may leave the calculated state too low at a charge of 0. Carriers in a wide orbital are given all of it, which raises the calculated state by 1.6 eV at a charge of +1, and may be too much. So the energy at a charge of +1 or 0 turns on that, and isn't settled. That leaves the list of stable charges and the level (0/−1) unsettled.", "These numbers aren't settled, and are only for information. The charges that came out stable are 0, −1, −2 and −3. With the Fermi level at the valence-band top, the formation energy came out at 4.51 eV at a charge of +1 and 3.37 eV at 0. Counted from the valence-band top, the runs put the level (0/−1) at 1.25 eV.", "O₂ is taken as no richer than at 1000 K and 1 bar, and all else is at 0 K. With the Fermi level less than 0.79 eV below the conduction-band bottom its energy is below zero, so it would form until it had pushed the Fermi level back.", "The size correction reaches 2.2 eV, so the energy at a charge of −3 is less sure. The level (−2/−3) lies inside r²SCAN's own conduction band, and would leave the gap if it moved with that edge to HSE06's. By this method, the last electron at a charge of −3 is bound hardly more deeply, if at all, than one that traps itself in the perfect crystal, which gains 0.76 eV with its self-interaction avoided. So it may belong or pass to the host, and that charge may not be stable. This Sm has no valence electron left to give once the defect's charge is −3, so at −1 the further holes are on the host's atoms. Only the nearest neighbours are listed, so longer bonds may be left out. HSE06 often makes so wide a gap too narrow, by a few tenths of an eV or, in the widest, by over 2 eV, so levels may lie further from one edge or both than is given, and one just inside the true gap may be missed. The edges' error also passes into the formation energies of charged states, and of those with a shallow or localised carrier."]}, "run_times": {"this_property": ["Our DFT code, r²SCAN single point, 2 runs: 5 s (7 atoms, 72 k-points) and 63 s (49 atoms, 1 k-point) on 4 vCPUs.", "Our DFT code, r²SCAN single point, 5 runs (49 atoms, 1 k-point): from 21 s (charged cell) to 52 s (spin-polarised) on 16 vCPUs (Intel Xeon), summing to 2.8 min.", "Our DFT code, HSE06 single point (7 atoms, 72 k-points): 16 s on 16 vCPUs (AMD EPYC).", "Our DFT code, r²SCAN single point with band energies (7 atoms, 147 k-points, bands at 4 k-points): 8 s on 4 vCPUs (AMD EPYC).", "Our DFT code, r²SCAN DFPT Γ-point phonons, permittivity and Born charges with their ground state (7 atoms, 147 k-points, 256-point k-mesh for the field's response in a reduced basis, 576-point k-mesh for the sum of the electric susceptibility): 1.9 min on 16 vCPUs (AMD EPYC).", "pydefect, finite-size charge corrections, 24 runs: 2 to 4 s each on 4 vCPUs (AMD EPYC), summing to 58 s.", "Our DFT code, r²SCAN relaxation of a supercell's atoms, to compare its spins, 4 runs (49 atoms, 1 k-point): from 28 s (2 steps) to 5.8 min (spin-polarised, 6 steps) on 4 vCPUs (Intel Xeon), summing to 9.8 min.", "Its runs, timed or not, include those on the perfect crystal, and any on an element, but not those behind its hull of competing phases."]}}